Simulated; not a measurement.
{"formula": "LaZnSb", "space_group": "P3m1", "property": "relaxed structure and formation energy", "method": {"name": "r²SCAN+rVV10", "program": "dft"}, "notes": ["A learned potential took the relaxation's first steps, and DFT finished it. No distortion of lower symmetry was looked for, except any that an order of spins or orbitals brings, so the crystal may be unstable against one.", "The values with spin–orbit coupling rest on a further run, with no atom moved. All the others leave it out.", "The hull is built from a list of measured and predicted phases of these elements, in the same method. Most of those were relaxed by a learned potential and then loosely by DFT, which in a few left the potential's cell as it was.", "The formation energy is relative to double hcp La, hcp Zn and rhombohedral Sb.", "Our list of phases has no other structure of this formula, so none was compared."], "caution": "Some of these results are doubtful; see the notes after them.", "values": {"formation_energy_eV_per_atom": -0.908, "energy_above_hull_meV_per_atom": 123, "cohesive_energy_eV_per_atom": 3.81, "band_gap_eV": 0.0, "states_at_fermi_level_per_eV_per_atom": 0.02, "unenhanced_sommerfeld_coefficient_mJ_per_K2_per_mol_of_atoms": 0.06, "density_g_per_cm3": 6.89, "volume_Å3_per_atom": 26.18, "magnetic_order": "none", "formation_energy_with_spin_orbit_eV_per_atom": -0.909, "band_gap_with_spin_orbit_eV": 0.0, "states_at_fermi_level_with_spin_orbit_per_eV_per_atom": 0.02, "dimensions_of_bonding": 3, "is_polar": true, "nearest_neighbours_Å": {"Zn–Sb": 2.7, "La–Zn": 3.03}, "neighbours": {"La": "3 Zn at 3.03 Å and 6 Sb (3 at 3.34 and 3 at 3.55 Å)", "Zn": "3 Sb at 2.70 Å and 3 La at 3.03 Å", "Sb": "3 Zn at 2.70 Å and 6 La (3 at 3.34 and 3 at 3.55 Å)"}, "lowest_mixture_of_other_formulas": [{"formula": "LaSb", "space_group": "Fm-3m", "share_of_atoms": 0.568, "formation_energy_eV_per_atom": -1.52, "structure_is_from": "the Materials Project"}, {"formula": "LaZn13", "space_group": "Fm-3c", "share_of_atoms": 0.346, "formation_energy_eV_per_atom": -0.25, "structure_is_from": "the Materials Project"}, {"formula": "La2ZnSb4", "space_group": "P-4m2", "share_of_atoms": 0.086, "formation_energy_eV_per_atom": -0.947, "structure_is_from": "the Materials Project"}], "energy_above_that_mixture_meV_per_atom": 123}, "structure": {"cell": {"a": 4.454, "c": 4.571}, "sites": [["La", "1a", 0, 0, 0], ["Zn", "1b", "1/3", "2/3", 0.3517], ["Sb", "1c", "2/3", "1/3", 0.5347]], "relaxed_in": "r²SCAN+rVV10", "before_relaxation": {"source": "a calculated one from the Alexandria database", "space_group": "P3m1", "cell": {"a": 4.524, "c": 4.53}, "sites": [["La", "1a", 0, 0, 0], ["Zn", "1b", "1/3", "2/3", 0.3494], ["Sb", "1c", "2/3", "1/3", 0.5348]]}}, "notes_on_the_results": {"notes": ["The states at the Fermi level are averaged over about 0.1 eV. Its bands overlap so little that this average may be what gives it most of them, so they and the Sommerfeld coefficient are only rough.", "No lower state came from starting with parallel spins.", "It has no gap, as the valence and conduction bands overlap, by at least 0.19 eV.", "With spin–orbit coupling it has no gap, as the valence and conduction bands overlap by at least 0.16 eV. Without it there is none, as they overlap by at least 0.19 eV. The two overlaps come from different k-points, so a change in them needn't all be the coupling's.", "Its bands, in r²SCAN+rVV10, touch or overlap only slightly, and that functional can close a real gap."], "on_the_method": {"known_error": "On compounds with a large volume per atom in our tests, it missed measured formation enthalpies by 0.06 eV per atom and volumes by 1.7% on average. Its competing phases and elements may have used any of our builds. Put on one zero, their energies agreed within 0.13 meV per atom in nine of ten, but about one magnetic run in fifty ended in another state."}}, "run_times": {"relaxation_and_ground_state": ["The learned potential PET-MAD, first guess at the structure, which DFT may not use (3 atoms): 20 s on 4 vCPUs (AMD EPYC).", "r²SCAN+rVV10 single point, 4 runs (3 atoms): from 8 s (486 k-points, light settings) to 12 s (486 k-points, spin-polarised, light settings) on 4 vCPUs (Intel Xeon), summing to 43 s.", "r²SCAN+rVV10 relaxation (3 atoms, 8×8×8 k-mesh, 5 steps): 21 s on 4 vCPUs (Intel Xeon).", "r²SCAN+rVV10 relaxation (3 atoms, 15×15×15 k-mesh, 5 steps): 21 s on 16 vCPUs (Intel Xeon).", "r²SCAN+rVV10 single point with band energies, 2 runs (3 atoms, 675 k-points): 11 s (bands at 21 k-points) and 20 s (bands at 375 k-points) on 4 vCPUs (Intel Xeon).", "r²SCAN+rVV10 single point with band energies (3 atoms, 675 k-points, bands at 1,047 k-points): 6 s on 16 vCPUs (AMD EPYC).", "r²SCAN+rVV10 single point with density of states (3 atoms, 13×13×13 k-mesh): 24 s on 4 vCPUs (Intel Xeon).", "r²SCAN+rVV10+SOC single point with density of states (3 atoms, 13×13×13 k-mesh): 15 s on 16 vCPUs (Intel Xeon).", "r²SCAN+rVV10+SOC single point with band energies (3 atoms, 13×13×13 k-mesh, bands at 9 k-points): 8 s on 16 vCPUs (AMD EPYC).", "Together these used 23 vCPU-minutes."]}}